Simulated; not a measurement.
{"formula": "BiScO3", "space_group": "C2/c", "property": "point defect", "of": {"defect": "N on O's site", "site": ["O", "8f", 0.1602, 0.4642, 0.3673]}, "method": {"name": "HSE06 supercell at one k-point, with the atoms held where r²SCAN left them after a search in PBEsol, and corrected for its size", "program": "VASP 6.6.1, with our DFT code for the band gap and the permittivities, and pydefect 0.10.1 for the correction", "known_error": "Only two deep acceptors' levels were checked, which were 0.06 and 0.13 eV deeper than measured."}, "notes": ["In such a compound of Bi, HSE06's gap may be too wide as well as too narrow, and the levels' depths err with it.", "The remaining notes are on the crystal's structure and ground state.", "With spin–orbit coupling a gap in r²SCAN is usually too narrow, so it needn't be nearer the real one than the gap without."], "caution": "Some of these results are doubtful; see the notes after them.", "values": {"host_band_gap_eV": 3.89, "stable_charges": null, "transition_levels": [{"charges": "+3/-1", "above_valence_band_eV": null, "below_conduction_band_eV": null}]}, "structure": {"cell": {"a": 9.889, "b": 5.834, "c": 10.063, "beta": 108.47}, "sites": [["Bi", "8f", 0.1354, 0.1826, 0.6337], ["Sc", "4c", 0.25, 0.25, 0], ["Sc", "4e", 0, 0.2479, 0.25], ["O", "8f", 0.0809, 0.182, 0.082], ["O", "8f", 0.1474, 0.0317, 0.8344], ["O", "8f", 0.1602, 0.4642, 0.3673]], "relaxed_in": "r²SCAN", "starting_structure": "a calculated one from the Materials Project"}, "ground_state": {"method": "r²SCAN", "program": "our DFT code", "energy_above_hull_meV_per_atom": 25, "magnetic_order": "none"}, "notes_on_the_results": {"notes": ["Charges from +3 to −1 were calculated, in a supercell of 60 atoms whose images lie 9.9 Å apart. There, at one mean-value k-point, away from Γ, VASP relaxed 16 defect structures with PBEsol, and then, with r²SCAN, the best at each charge that the defect held. A relaxation stops, often at its first step in the second functional, once it is predicted to gain under 4 meV more in the first or 8 meV in the second, and that gain is counted. One that runs out of steps may have up to 50 meV left. The size correction (after Kumagai and Oba) uses a static permittivity of 22 to 55 by axis. Of three sites it is on the one that is lowest at a charge of −1, by 0.00 and 0.16 eV in PBEsol. Its other charges were started only there, and on another site its levels may differ. Of the six sites that O has, only three were calculated.", "VASP then ran HSE06 on six of the defect's structures and on the perfect cell, with the atoms held. Those are the states that were stable in r²SCAN or might become so, and the hybrid hasn't tested any other charge. The valence-band top is the perfect cell's highest level, moved by r²SCAN's step from its k-point to the true top, and the gap of 3.9 eV is HSE06's by our DFT code. These values leave out spin–orbit coupling, which narrows the ground state's gap by 0.28 eV.", "The study in r²SCAN has these doubts. The closed shell at a charge of +1 came out unstable beside a stable open one, from whose structure it wasn't started. So a lower form or spin of it may have been missed, and its energy and levels aren't settled. The hybrid ran only on its structures, so a level beside a charge of +1 isn't settled here either.", "As the Fermi level rises through the gap, the defect's charge seems to go from +3 to −1. (+3/−1) isn't settled, and came out 1.50 eV above the valence-band top and 2.39 eV below the conduction-band bottom. It takes more than one electron at once (negative U), and there the charge +2 lies 0.09 eV higher, +1 lies 0.40 eV higher and 0 lies 0.05 eV higher.", "Counting from the valence-band top, the study from r²SCAN's energies, in the same gap, has (+3/0) at 1.35 eV; (0/−1) at 1.39 eV. Not all of that study's levels are settled.", "At a charge of −1, it has 2 Sc at 2.11 to 2.15 Å and 2 Bi at 2.19 to 2.56 Å, where O had 2 Sc at 2.08 to 2.15 Å and 1 Bi at 2.20 Å, and lies 0.3 Å off the site. At a charge of +3, it has 2 O at 1.46 Å, 1 Sc at 2.09 Å and 1 Bi at 2.29 Å, where O had 2 Sc at 2.08 to 2.15 Å and 1 Bi at 2.20 Å (of which 1 Sc is now 3.67 Å away), and lies 1.6 Å off the site, and one Bi atom has moved 0.8 Å away from the defect's site.", "At a charge of +3 and +1 at least one starting structure didn't settle, or rearranged the whole cell, and is left out.", "No charge more positive than +3 was calculated, though it may reach one, so a level may be missing. Only the nearest neighbours are listed, so longer bonds may be left out.", "The remaining notes are on the crystal's structure and ground state.", "The crystal's relaxation began in space group Cc with 20 atoms in the primitive cell, and ended within 0.03 Å of the higher symmetry of space group C2/c.", "Without spin–orbit coupling, a wide gap in r²SCAN of an oxide of Bi is typically within about 10% of the measured edge of absorption."]}, "run_times": {"this_property": ["Our DFT code, r²SCAN single point (20 atoms, 32 k-points): 11 s on 4 vCPUs (AMD EPYC).", "Our DFT code, r²SCAN single point (20 atoms, 192 k-points): 18 s on 16 vCPUs (AMD EPYC).", "Our DFT code, HSE06 single point with band energies (20 atoms, 24 k-points, bands at 1 k-point): 76 s on 16 vCPUs (AMD EPYC).", "Our DFT code, r²SCAN single point with band energies (20 atoms, 64 k-points, bands at 4 k-points): 17 s on 4 vCPUs (AMD EPYC).", "Our DFT code, r²SCAN DFPT Γ-point phonons, permittivity and Born charges with their ground state (20 atoms, 32 k-points, further k-points of its own for the field's response): 2.5 min on 4 vCPUs (AMD EPYC 9R45).", "Our DFT code, r²SCAN DFPT Γ-point phonons with their ground state (20 atoms, 147 k-points): 7 s on one H100 GPU.", "pydefect, finite-size charge corrections, 28 runs: 2 to 4 s each on 4 vCPUs, summing to 74 s.", "Its runs, timed or not, include those on the perfect crystal, and the semilocal search for the defect's structures."]}}